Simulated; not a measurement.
{"formula": "Cs4Bi2S5", "space_group": "Cm", "property": "orbital make-up of the electronic states", "method": {"name": "r²SCAN+rVV10, with Löwdin's projections of the states", "program": "our DFT code", "known_error": "In our tests on 61 crystals, our DFT code and VASP agreed within 0.05 eV on a centre and 1 point on a share nine times in ten, but another choice of orbitals often changes a share by 10 to 60% of itself, and typically moves a centre by 0.1 eV, or by 0.3 for an early metal's d and 0.7 for a metal's p."}, "notes": ["Our DFT code projects the states on free atoms' orbitals, made orthogonal by Löwdin's method, and our own script averages over energy, so counts and shares are approximate.", "A shell's centre is the mean energy of the middle 80% of its filled states, over all its element's atoms, and its marks are the means around their 10% and 90% points. Its count includes its share of the bonds, so a formally empty shell has one too.", "Energies are from the valence-band top, and states are counted down to −17 eV. A shell may have gaps between its marks, so its centre is a mean and needn't be a level. Weight in a distant band can pull a mark far out, and the centre too.", "The shares of the highest filled and the lowest empty state are means over any states that are degenerate with them. Those within 0.3 eV can differ, since a flatter band nearby can outweigh that state.", "The rest of the states lies in shells that aren't named, such as most elements' outer s, or in no orbital, as between the atoms. Most metals' empty p shells aren't projected on, so their neighbours' counts and shares take in part of that weight.", "The empty d shell of Cs isn't projected on, so the other atoms' shares take in part of that weight.", "These states are calculated without spin–orbit coupling, which would split Bi 6p and Cs 5p.", "The remaining notes are on the crystal's structure and ground state.", "Without spin–orbit coupling, the gap in r²SCAN+rVV10 of a compound of Pb, Bi or Po can be far wider than the real one, as it is in PbTe and Bi₂Te₃.", "With spin–orbit coupling a gap in r²SCAN+rVV10 is usually too narrow, so it needn't be nearer the real one than the gap without."], "structure": {"cell": {"a": 11.057, "b": 8.216, "c": 9.743, "beta": 106.33}, "sites": [["Cs", "2a", 0, 0, 0], ["Cs", "2a", 0.0858, 0, 0.574], ["Cs", "2a", 0.3336, 0, 0.3595], ["Cs", "2a", 0.6579, 0, 0.6364], ["Bi", "2a", 0.4263, 0, 0.8842], ["Bi", "2a", 0.7041, 0, 0.2598], ["S", "2a", 0.6714, 0, 0.9864], ["S", "4b", 0.0691, 0.2667, 0.2886], ["S", "4b", 0.4011, 0.225, 0.7064]], "relaxed_in": "r²SCAN+rVV10", "starting_structure": "a calculated one from the Alexandria database"}, "values": {"filled_shells": {"Cs 5p": {"electrons_per_atom": 6.0, "centre_eV": -7.74, "lower_mark_eV": -8.2, "upper_mark_eV": -7.3}, "Bi 6s": {"electrons_per_atom": 1.8, "centre_eV": -10.16, "lower_mark_eV": -13.3, "upper_mark_eV": -5.1}, "Bi 6p": {"electrons_per_atom": 2.5, "centre_eV": null, "lower_mark_eV": null, "upper_mark_eV": -1.4}, "S 3p": {"electrons_per_atom": 4.9, "centre_eV": -1.11, "lower_mark_eV": -3.5, "upper_mark_eV": -0.2}}, "shares_within_0.3_eV_of_the_valence_band_top_percent": {"S 3p": 91, "Bi 6p": 2, "Bi 6s": 2, "the rest": 4}, "shares_within_0.3_eV_of_the_conduction_band_bottom_percent": {"Bi 6p": 42, "S 3p": 27, "Bi 6s": 5, "the rest": 27}, "shares_of_the_highest_filled_state_percent": {"S 3p": 96, "the rest": 4}, "shares_of_the_lowest_empty_state_percent": {"Bi 6p": 41, "S 3p": 27, "Bi 6s": 6, "the rest": 25}}, "ground_state": {"method": "r²SCAN+rVV10", "program": "our DFT code", "energy_above_hull_meV_per_atom": 58, "magnetic_order": "none"}, "notes_on_the_results": {"notes": ["Part of Bi 6p lies far down, among the s bands, which pull its lower mark down to −10.6 eV, and can pull its centre too, which comes out at −3.23 eV, so neither is given as a value.", "The highest energy at which Cs 5p holds most of the states is −7.18 eV, and the next band begins 3.90 eV above that."]}, "run_times": {"this_property": ["Our DFT code, r²SCAN+rVV10 single point with density of states (11 atoms, 48 k-points, 486-point k-mesh for the density of states): 84 s on 16 vCPUs (Intel Xeon)."]}}